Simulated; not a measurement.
{"material": "amorphous Si₂₄As₂₂Te₅₄", "family": "selector and phase-change alloys", "design": {"base": "Te", "second": "Si", "second_percent": 24, "third": "As", "third_percent": 22, "fourth": null, "fourth_percent": 0}, "nominal_atomic_percent": {"As": 22.0, "Si": 24.0, "Te": 54.0}, "method": "One cell of this glass, which learned potentials quenched from the melt and DFT then relaxed. One cell's values scatter about the glass's. The melts were cooled under a load, which was chosen to bring six trial glasses near their measured densities. So fast a quench leaves more disorder than a real glass has, and the composition may really crystallise or unmix. VASP then calculated the cells in r²SCAN+rVV10 at one k-point, without spin. A cell counts as relaxed if no force is over 0.15 eV/Å. A learned potential proposes how the ions follow a strain or a field, and directions in which it slides are pinned. That can leave one cell's modulus a fifth too high. The moduli are Voigt's averages, an upper bound. Neighbours are counted within 0.4 Å of the sum of their covalent radii but not across four-membered rings, and their means are over the atoms. The mean bond length averages each kind of bond's median. The formation energy is from the elements' crystals and molecules, whose runs had their own cutoff and k-meshes, with no correction. The electrons' responses are plain r²SCAN's. The spectrum is of independent electrons on a finer mesh, with the empty bands raised by HSE06's shift. Tauc's line is fitted where α is 100,000 to 400,000 per cm. The index is at 1550 nm, from that spectrum alone. The index leaves out the defects' absorption, below the Tauc gap or under 0.25 eV in r²SCAN. A nearly gapless cell's index can be a fifth from the others'.", "check_against_measurements": {"summary": "Against measurements on chalcogenide films and glasses, this method's mean error, and its root-mean-square error in a change, were: density 3% low and 4% (32 cases, and 1 with no value); Young's modulus 14% low and 20% (32 cases); index 7% high and 11% (18 cases); dielectric constant κ 4% high and 24% (8 cases, and 2 with no value); Tauc gap 22% low and 29% (27 cases). Over amorphous materials of all sorts, they were 1% high and 2% for 50 bond lengths, and 1% high and 13% for 53 coordination numbers. Between like materials the Tauc gap did no better than predicting no change. There were too few cases to judge dielectric constant κ. No formation energy or thermal conductivity was compared.", "properties": {"density": {"bar": "met", "least_change_taken_as_resolved": "10%"}, "Young's modulus": {"bar": "missed, with an error in a change of 20%, against a bar of 13% and 44% for predicting no change", "least_change_taken_as_resolved": "22%"}, "refractive index": {"bar": "missed, with an error in a change of 11%, against a bar of 3.5% and 22% for predicting no change", "least_change_taken_as_resolved": "13%"}, "mean bond length": {"bar": "missed, with an error in a change of 2.7% among films, against a bar of 2% and 22% for predicting no change", "least_change_taken_as_resolved": "4%"}, "mean coordination number": {"bar": "missed, with an error in a change of 13% (15% among films), against a bar of 10% and 69% for predicting no change", "least_change_taken_as_resolved": "17%"}}, "failed": {"Tauc gap, between like materials": "an error in a change of 29%, against a bar of 9% and 24% for predicting no change"}}, "atoms_in_the_cell": {"As": 22, "Si": 24, "Te": 54}, "density_g_per_cm3": 4.725, "youngs_modulus_gpa": 21.864, "mean_coordination": 2.78, "mean_bond_length_angstrom": 2.564, "formation_energy_ev_per_atom": 0.043, "static_dielectric_constant": 15.026, "refractive_index": 3.509, "tauc_gap_ev": 0.902, "bulk_modulus_gpa": 16.519, "shear_modulus_gpa": 8.545, "electronic_dielectric_constant": 11.431, "hse06_gap_between_levels_at_gamma_ev": 1.018, "failures": [], "structure_from_the_learned_potential": {"cubic_cell_side_angstrom": 14.796, "positions_angstrom": {"As": [[9.177, 9.568, 13.357], [11.277, 9.894, 14.615], [2.526, 8.881, 1.122], [14.643, 8.296, 13.258], [13.676, 14.505, 8.918], [0.259, 14.506, 11.032], [12.685, 1.962, 8.945], [2.07, 0.966, 9.874], [2.811, 8.213, 3.501], [0.894, 0.491, 7.697], [6.32, 7.387, 8.934], [2.202, 3.968, 6.987], [9.999, 14.285, 0.715], [7.09, 13.562, 7.233], [3.261, 11.954, 11.73], [10.777, 2.213, 3.82], [0.245, 7.099, 8.802], [5.19, 7.597, 3.322], [4.906, 1.923, 6.284], [6.969, 3.456, 3.5], [3.848, 2.783, 2.291], [1.427, 3.168, 10.749]], "Si": [[3.654, 0.444, 14.156], [10.044, 1.448, 14.177], [7.15, 2.372, 5.572], [4.177, 7.453, 7.765], [0.149, 5.006, 7.665], [3.311, 0.518, 2.835], [5.44, 6.15, 10.782], [12.162, 11.817, 5.345], [3.455, 10.262, 4.543], [12.545, 11.616, 13.563], [11.805, 2.581, 11.1], [14.518, 10.618, 12.666], [14.303, 3.618, 9.458], [12.255, 8.171, 13.301], [8.739, 2.324, 2.505], [12.493, 8.403, 6.499], [10.11, 10.411, 11.346], [9.556, 9.296, 4.221], [9.436, 2.7, 10.908], [6.176, 9.443, 2.195], [2.817, 4.366, 9.25], [2.545, 6.708, 9.286], [1.453, 3.027, 2.179], [1.481, 12.628, 10.254]], "Te": [[11.634, 14.693, 2.898], [1.566, 11.953, 13.811], [13.418, 13.042, 0.545], [4.105, 13.583, 1.202], [7.079, 5.953, 12.671], [5.732, 11.287, 3.845], [3.369, 7.393, 11.578], [8.067, 4.268, 6.994], [8.622, 13.778, 9.363], [9.203, 3.615, 0.404], [4.781, 2.643, 14.666], [5.311, 6.106, 1.157], [5.16, 3.784, 9.938], [11.327, 6.069, 14.254], [12.587, 2.821, 1.97], [6.091, 9.588, 10.366], [14.699, 8.789, 1.04], [9.979, 11.789, 4.003], [13.306, 5.54, 1.629], [4.514, 14.544, 4.9], [12.832, 14.145, 5.733], [11.174, 12.671, 11.681], [11.627, 8.455, 10.825], [12.859, 4.882, 11.113], [11.866, 8.214, 4.015], [0.847, 0.837, 3.286], [8.293, 8.423, 6.139], [11.527, 6.366, 7.589], [0.81, 4.994, 3.587], [8.151, 5.79, 4.616], [5.424, 0.47, 8.349], [8.531, 8.511, 2.01], [11.746, 10.594, 7.525], [7.718, 11.61, 14.051], [8.517, 0.242, 5.579], [9.124, 1.742, 8.612], [0.049, 10.578, 10.181], [0.61, 3.355, 14.62], [2.701, 6.356, 0.409], [5.523, 10.009, 14.585], [8.245, 1.123, 12.428], [14.007, 10.517, 4.011], [7.745, 0.106, 1.786], [4.665, 14.162, 12.096], [0.235, 8.561, 6.561], [1.712, 12.042, 4.115], [9.102, 5.233, 10.941], [1.146, 0.703, 14.029], [8.513, 10.589, 9.339], [13.242, 4.937, 5.812], [12.335, 1.188, 13.116], [3.925, 5.7, 5.958], [2.003, 12.918, 7.795], [3.84, 9.893, 7.069]]}}, "structure_relaxed_by_dft": {"cubic_cell_side_angstrom": 14.794, "positions_angstrom": {"As": [[9.153, 9.538, 13.243], [11.222, 9.901, 14.563], [2.676, 8.826, 1.104], [14.646, 8.291, 13.336], [13.483, 14.553, 8.66], [0.428, 14.727, 11.177], [12.539, 2.059, 8.846], [2.137, 1.122, 9.879], [2.961, 8.158, 3.507], [0.882, 0.576, 7.783], [6.338, 7.329, 8.986], [2.282, 3.959, 6.952], [9.699, 14.377, 0.781], [6.959, 13.415, 7.25], [3.257, 11.813, 11.72], [10.593, 2.187, 3.967], [0.234, 7.11, 8.689], [5.345, 7.614, 3.265], [4.92, 1.977, 6.374], [7.018, 3.822, 3.864], [3.79, 2.892, 2.078], [1.35, 3.299, 10.703]], "Si": [[3.599, 0.39, 13.969], [9.916, 1.603, 14.28], [7.225, 2.351, 5.782], [4.234, 7.458, 7.781], [0.191, 5.007, 7.519], [3.28, 0.655, 2.746], [5.424, 6.143, 10.836], [12.237, 11.801, 5.571], [3.557, 10.218, 4.606], [12.511, 11.64, 13.56], [11.771, 2.589, 11.076], [14.496, 10.596, 12.731], [14.273, 3.63, 9.294], [12.272, 8.164, 13.334], [8.595, 2.488, 2.659], [12.539, 8.258, 6.378], [10.179, 10.383, 11.301], [9.62, 9.235, 4.076], [9.426, 2.712, 10.937], [6.214, 9.519, 2.152], [2.806, 4.429, 9.217], [2.537, 6.761, 9.232], [1.382, 3.091, 2.08], [1.466, 12.678, 10.416]], "Te": [[11.508, 14.728, 2.712], [1.69, 11.711, 13.849], [13.288, 13.098, 0.589], [4.021, 13.658, 1.144], [7.084, 5.939, 12.723], [5.761, 11.352, 3.831], [3.336, 7.458, 11.54], [8.567, 3.841, 7.33], [8.298, 13.425, 9.548], [9.078, 3.765, 0.572], [4.621, 2.666, 14.406], [5.496, 6.144, 1.061], [5.093, 3.771, 10.013], [11.363, 6.0, 14.211], [12.447, 2.715, 2.111], [6.095, 9.47, 10.491], [0.052, 8.833, 1.119], [10.011, 11.746, 4.205], [13.363, 5.495, 1.451], [4.638, 14.724, 4.738], [12.531, 14.251, 6.134], [11.173, 12.687, 11.621], [11.701, 8.404, 10.827], [12.839, 4.895, 10.967], [11.922, 8.182, 3.867], [0.787, 0.871, 3.127], [8.203, 8.044, 5.804], [11.583, 6.248, 7.505], [0.891, 5.05, 3.588], [8.987, 5.476, 4.866], [5.396, 0.399, 8.366], [8.597, 8.709, 1.828], [11.739, 10.362, 7.571], [7.669, 11.616, 13.795], [8.444, 0.107, 5.626], [9.16, 1.414, 8.779], [14.729, 10.702, 10.239], [0.172, 3.564, 14.678], [2.821, 6.269, 0.462], [5.512, 10.058, 14.545], [8.148, 1.249, 12.504], [14.084, 10.753, 4.002], [7.491, 0.312, 1.907], [4.746, 13.986, 12.075], [0.289, 8.58, 6.451], [1.82, 12.066, 4.216], [9.086, 5.254, 10.946], [1.079, 0.568, 13.699], [8.471, 10.457, 9.325], [13.435, 4.879, 5.542], [12.198, 1.277, 13.192], [4.049, 5.704, 5.968], [1.887, 12.941, 7.913], [4.017, 9.918, 7.127]]}}, "run_times": ["melt and quench on a learned NEP in LAMMPS, and an anneal on PET-MAD-S 1.6, 6 runs (100 atoms): 991 to 1,262 s each on 4 vCPUs (AMD EPYC).", "r²SCAN+rVV10 relaxation in VASP, 6 runs (100 atoms): 634 to 1,842 s each on 16 vCPUs (AMD EPYC).", "r²SCAN response to a field in VASP, 3 runs (100 atoms): 1,177 to 5,207 s each on 16 vCPUs (AMD EPYC, Intel Xeon).", "r²SCAN+rVV10 force constants in VASP, 2 runs (100 atoms): 538 to 697 s each on 16 vCPUs (AMD EPYC, Intel Xeon).", "r²SCAN+rVV10 elastic constants in VASP, 6 runs (100 atoms): 813 to 2,909 s each on 16 vCPUs (AMD EPYC, Intel Xeon).", "HSE06 levels in VASP, 4 runs (100 atoms): 170 to 227 s each on 16 vCPUs (AMD EPYC).", "r²SCAN optical spectrum in VASP, 4 runs (100 atoms): 537 to 942 s each on 16 vCPUs (AMD EPYC, Intel Xeon).", "r²SCAN response to a field in VASP, with no result: 6,885 s on 16 vCPUs (AMD EPYC)."]}